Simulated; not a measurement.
{"material": "amorphous SiO₂/largely crystalline HfO₂ with an oxide layer of 75% Sr and 25% Mo", "family": "dipole layers between amorphous silica and largely crystalline hafnia", "design": {"dopant": "Sr", "codopant": "Mo", "share": 25}, "added_cations_1e14_per_cm2": {"Mo": 1.81, "Sr": 5.44}, "method": "Learned potentials made this structure. NEP89 quenched the two films, and PET-MAD relaxed them, and then, with every mass set to 25 u, melted the middle of the stack at 5000 K, held it at 3200 K for 4.5 ps, cooled it to 1400 K in 9 ps and then to 100 K, and relaxed it. r²SCAN at 500 eV (PAW, Γ point, dipole correction) then relaxed it for up to 12 steps, towards 0.12 eV/Å. Atoms tagged 0 stayed where the potentials put them, and those tagged 2 moved as one body. The undoped stacks' and crystalline oxides' values were calculated beforehand in the DFT code, with the same PAW files. A threshold shift is the vacuum step of a blank, which is the same stack with a layer of HfO₂, less this stack's.", "check_against_measurements": "This method missed its check: for six elements, differences between mean shifts were 0.32 V off, where 0.25 was allowed and predicting no change gives 0.44. That supports a large change's direction, and not its size. The other quantities are unchecked. No measured shift was compared for Mo. Measured with Sr alone, in other stacks: the most negative of five caps of unknown dose (Kirsch et al., Applied Physics Letters, 2008), whose shifts were 0.25 to 0.6 V in size (Sivasubramani et al., VLSI Symposium 2007).", "limits": "There is no silicon channel, gate metal or fixed charge, and the layer was put at the interface by hand. The potentials have no explicit long-range electrostatics. PET-MAD's energies favour large dipoles more than r²SCAN's do, so it probably exaggerates differences between layers. The slab's free faces can set its gap. The melt's height is fixed by an assumed volume for each oxide, which the added thickness mostly repeats.", "note": "This is one small glass. Its step scatters from glass to glass by 0.6 to 1.2 V, depending on the layer, so only the mean of many is a prediction. A state's shares are as the DFT code divides it among the atoms, and another division would give other shares.", "zero_of_the_shifts": "The blank only adds HfO₂ to HfO₂, which should shift nothing, yet its vacuum step lies 0.26 ± 0.05 V from that of the stack with no layer, for an unknown cause. So the zero of these shifts is unsure by about that much, and those from the blank were mostly more negative than the measured ones.", "threshold_shift_of_all_cells_V": {"mean": -0.851, "standard_error": 0.081, "cells": 127, "mean_from_the_stack_with_no_layer": -0.588}, "r2SCAN": {"vacuum_step_hafnia_less_silica_eV": -0.742, "slab_gap_eV": 3.045, "highest_filled_state_shares": {"O": 0.93, "Si": 0.02, "Hf": 0.03, "Sr": 0.01, "Mo": 0.0}, "lowest_empty_state_shares": {"O": 0.42, "Si": 0.01, "Hf": 0.0, "Sr": 0.02, "Mo": 0.55}, "threshold_shift_V": -0.876, "largest_force_left_eV_per_angstrom": 0.051, "dopants": {"Mo": {"effective_coordination_number": 3.93, "oxygen_bond_angstrom": 1.777, "share_of_its_oxygens_on_Si": 0.12, "share_of_its_oxygens_on_Hf": 0.25}, "Sr": {"effective_coordination_number": 5.53, "oxygen_bond_angstrom": 2.519, "share_of_its_oxygens_on_Si": 0.5, "share_of_its_oxygens_on_Hf": 0.38}}, "Si_O_Si_bridges": 44, "oxygens_on_one_Si": 8, "O_O_bonds": 0}, "structure_from_the_learned_potentials": {"cell_angstrom": [10.5, 10.5, 30.0], "elements": "O O O O O O Si Si O Si Si O Si Si O O O Si O O O O O Si O Si O O O O O O Si O O Si Si Si O Si O O O O Si O O O Si O O Si Si Si O Si O O O Si O Si O O O Si O O O Si O O O Hf O Hf O O Hf O O O O O Hf Hf O O O O O O Hf O Hf O O O O Hf O O O O O O Hf Hf Hf Hf O O Hf O O O Hf Hf O O O Hf O O O Hf Hf Hf O Hf O O O Hf Hf O O Hf O O O O O Hf Sr O O Sr Sr O Sr O O O O Sr O O O Sr O Mo O Mo", "tags": "01001011010111000000111110000110010111011001010100001110001000111111111121122112221212221211211211112221111212112222212221212222212112111211211111111111111111111111", "positions_angstrom": [[6.141, 8.973, 7.711], [7.025, 1.568, 12.629], [9.391, 1.949, 9.471], [10.166, 5.298, 6.665], [0.972, 7.615, 10.165], [6.963, 2.756, 8.824], [8.334, 3.197, 9.572], [2.434, 8.775, 13.159], [1.742, 6.793, 5.893], [4.219, 10.254, 10.88], [8.683, 5.002, 7.271], [8.548, 10.445, 11.434], [7.752, 3.072, 12.598], [1.927, 9.99, 16.177], [5.403, 3.307, 6.866], [3.148, 7.397, 8.07], [1.824, 9.548, 8.394], [3.17, 6.574, 6.665], [3.683, 3.306, 8.844], [4.172, 9.455, 9.46], [5.24, 6.004, 14.12], [5.542, 10.476, 14.385], [9.339, 6.944, 11.656], [3.878, 2.923, 10.39], [0.232, 1.134, 11.569], [0.199, 6.823, 6.415], [8.494, 9.266, 6.987], [4.538, 7.1, 5.937], [6.724, 8.22, 5.416], [1.234, 3.04, 13.21], [2.946, 4.99, 13.324], [7.877, 6.436, 7.05], [0.592, 8.653, 8.981], [2.556, 3.51, 11.086], [10.077, 9.801, 9.464], [9.697, 0.607, 10.399], [0.44, 6.948, 11.525], [4.108, 6.148, 13.039], [7.638, 0.006, 9.225], [7.696, 7.181, 11.613], [7.445, 8.245, 10.402], [3.407, 5.007, 6.917], [8.854, 4.558, 8.845], [0.921, 5.431, 11.785], [5.357, 8.448, 6.354], [6.846, 3.738, 13.715], [4.016, 9.436, 6.696], [3.977, 1.343, 10.668], [8.147, 7.855, 6.205], [7.968, 3.675, 6.586], [6.979, 1.038, 6.878], [7.304, 10.127, 7.699], [0.004, 1.919, 13.025], [5.471, 5.335, 10.456], [3.508, 7.62, 13.405], [4.506, 4.257, 7.832], [0.11, 7.644, 7.817], [5.345, 5.358, 8.746], [7.378, 7.877, 13.009], [3.329, 9.028, 8.145], [9.567, 7.525, 5.437], [6.842, 2.643, 7.214], [7.922, 3.527, 11.07], [10.255, 0.914, 14.228], [5.79, 10.096, 11.299], [7.241, 9.81, 10.648], [5.179, 3.771, 10.886], [2.256, 1.048, 16.022], [4.384, 6.153, 11.4], [1.899, 4.252, 12.326], [1.025, 8.039, 12.634], [3.127, 9.734, 12.002], [10.464, 3.548, 24.582], [3.414, 9.097, 19.124], [1.725, 7.868, 18.852], [10.462, 10.238, 23.057], [5.212, 9.12, 22.77], [6.968, 5.282, 20.983], [5.243, 6.684, 20.405], [5.212, 6.398, 22.57], [5.213, 3.868, 22.76], [6.96, 3.549, 24.58], [8.806, 10.369, 18.928], [8.712, 9.123, 22.764], [5.222, 1.34, 20.465], [6.962, 4.987, 23.05], [10.464, 6.354, 24.522], [10.46, 1.105, 24.534], [3.279, 2.45, 20.159], [1.711, 9.118, 22.765], [10.442, 5.255, 20.89], [3.52, 5.238, 20.856], [1.711, 7.646, 24.154], [3.503, 10.486, 20.941], [3.657, 4.071, 18.988], [8.713, 3.873, 22.768], [10.167, 5.451, 16.852], [3.219, 9.366, 17.007], [6.82, 1.947, 15.78], [6.811, 9.285, 18.872], [5.22, 1.147, 22.573], [8.712, 6.4, 22.568], [3.459, 8.794, 24.584], [6.938, 0.029, 20.793], [3.452, 7.718, 20.664], [1.753, 10.493, 19.039], [6.973, 3.911, 19.472], [1.712, 2.399, 24.159], [8.789, 6.612, 20.46], [5.211, 7.647, 24.157], [5.136, 7.999, 18.797], [6.974, 2.528, 20.909], [10.464, 4.985, 23.051], [3.463, 6.352, 24.526], [1.716, 6.395, 22.568], [10.46, 8.795, 24.581], [3.462, 10.232, 23.056], [0.118, 9.214, 19.046], [6.961, 6.355, 24.525], [6.962, 8.796, 24.583], [8.713, 1.153, 22.573], [1.685, 1.268, 20.536], [1.714, 3.866, 22.764], [10.434, 7.795, 20.574], [3.463, 3.546, 24.581], [3.463, 4.984, 23.051], [8.711, 7.65, 24.152], [5.214, 2.401, 24.155], [3.465, 1.104, 24.525], [8.703, 1.293, 20.412], [1.708, 1.146, 22.576], [7.104, 7.752, 20.33], [5.117, 0.02, 18.932], [6.962, 10.238, 23.058], [10.316, 3.947, 18.827], [10.445, 10.486, 20.909], [6.996, 9.428, 16.969], [8.712, 2.4, 24.159], [5.422, 2.698, 18.88], [0.085, 2.487, 20.266], [6.966, 1.106, 24.533], [8.455, 2.642, 18.827], [0.206, 2.813, 17.352], [1.707, 6.484, 20.399], [9.172, 1.06, 16.708], [3.661, 3.689, 17.068], [1.944, 9.383, 14.566], [6.066, 8.133, 15.092], [1.771, 3.308, 15.695], [9.158, 7.706, 15.526], [5.681, 4.442, 15.764], [0.467, 9.659, 16.89], [6.889, 5.887, 11.019], [1.716, 4.901, 18.975], [4.488, 2.489, 14.393], [9.518, 9.174, 13.643], [9.063, 7.757, 18.413], [7.271, 6.086, 16.605], [8.598, 5.213, 18.945], [4.479, 1.157, 16.908], [5.354, 5.248, 18.935], [6.013, 1.657, 14.207], [9.289, 2.98, 13.046], [8.913, 6.676, 16.904]]}, "structure_after_r2SCAN": {"cell_angstrom": [10.5, 10.5, 30.0], "elements": "O O O O O O Si Si O Si Si O Si Si O O O Si O O O O O Si O Si O O O O O O Si O O Si Si Si O Si O O O O Si O O O Si O O Si Si Si O Si O O O Si O Si O O O Si O O O Si O O O Hf O Hf O O Hf O O O O O Hf Hf O O O O O O Hf O Hf O O O O Hf O O O O O O Hf Hf Hf Hf O O Hf O O O Hf Hf O O O Hf O O O Hf Hf Hf O Hf O O O Hf Hf O O Hf O O O O O Hf Sr O O Sr Sr O Sr O O O O Sr O O O Sr O Mo O Mo", "tags": "01001011010111000000111110000110010111011001010100001110001000111111111121122112221212221211211211112221111212112222212221212222212112111211211111111111111111111111", "positions_angstrom": [[6.141, 8.973, 7.711], [6.994, 1.653, 12.436], [9.391, 1.949, 9.471], [10.166, 5.298, 6.665], [0.959, 7.589, 10.14], [6.963, 2.756, 8.824], [8.348, 3.198, 9.557], [2.517, 8.728, 13.045], [1.742, 6.793, 5.893], [4.278, 10.255, 10.858], [8.683, 5.002, 7.271], [8.6, 10.466, 11.439], [7.841, 3.081, 12.523], [2.325, 9.912, 16.001], [5.403, 3.307, 6.866], [3.148, 7.397, 8.07], [1.824, 9.548, 8.394], [3.17, 6.574, 6.665], [3.683, 3.306, 8.844], [4.172, 9.455, 9.46], [5.273, 5.972, 14.136], [5.595, 10.529, 14.295], [9.372, 6.908, 11.707], [3.941, 2.916, 10.382], [0.348, 1.111, 11.489], [0.199, 6.823, 6.415], [8.494, 9.266, 6.987], [4.538, 7.1, 5.937], [6.724, 8.22, 5.416], [1.284, 3.014, 13.179], [2.963, 4.98, 13.325], [7.877, 6.436, 7.05], [0.592, 8.653, 8.981], [2.631, 3.492, 11.097], [10.077, 9.801, 9.464], [9.739, 0.612, 10.392], [0.466, 6.919, 11.515], [4.161, 6.094, 13.033], [7.638, 0.006, 9.225], [7.734, 7.173, 11.639], [7.553, 8.248, 10.423], [3.407, 5.007, 6.917], [8.854, 4.558, 8.845], [0.958, 5.4, 11.743], [5.357, 8.448, 6.354], [7.007, 3.793, 13.643], [4.016, 9.436, 6.696], [4.068, 1.34, 10.641], [8.147, 7.855, 6.205], [7.968, 3.675, 6.586], [6.979, 1.038, 6.878], [7.304, 10.127, 7.699], [0.117, 1.84, 12.965], [5.513, 5.318, 10.447], [3.609, 7.598, 13.295], [4.506, 4.257, 7.832], [0.11, 7.644, 7.817], [5.345, 5.358, 8.746], [7.401, 7.859, 13.039], [3.329, 9.028, 8.145], [9.567, 7.525, 5.437], [6.842, 2.643, 7.214], [8.022, 3.629, 11.039], [10.43, 0.793, 14.138], [5.834, 10.039, 11.287], [7.302, 9.806, 10.66], [5.261, 3.744, 10.852], [2.663, 0.959, 15.851], [4.405, 6.079, 11.391], [1.937, 4.238, 12.31], [1.092, 8.007, 12.587], [3.162, 9.73, 11.923], [11.015, 3.354, 24.301], [3.95, 8.909, 18.854], [2.266, 7.689, 18.587], [11.013, 10.044, 22.776], [5.764, 8.926, 22.488], [7.5, 5.111, 20.701], [5.811, 6.503, 20.099], [5.763, 6.204, 22.289], [5.764, 3.674, 22.479], [7.512, 3.355, 24.298], [9.304, 10.157, 18.68], [9.263, 8.929, 22.483], [5.767, 1.122, 20.202], [7.513, 4.793, 22.769], [11.016, 6.16, 24.241], [11.011, 0.911, 24.252], [3.8, 2.241, 19.898], [2.263, 8.924, 22.484], [10.973, 5.06, 20.614], [4.093, 5.063, 20.592], [2.263, 7.452, 23.872], [4.063, 10.282, 20.656], [4.183, 3.898, 18.805], [9.264, 3.679, 22.487], [10.748, 5.026, 16.667], [3.679, 9.213, 16.693], [6.96, 1.97, 15.601], [7.35, 9.109, 18.544], [5.771, 0.953, 22.292], [9.264, 6.207, 22.286], [4.011, 8.6, 24.303], [7.46, -0.176, 20.507], [4.025, 7.53, 20.364], [2.318, 10.303, 18.775], [7.509, 3.709, 19.224], [2.264, 2.205, 23.877], [9.34, 6.416, 20.183], [5.763, 7.453, 23.875], [5.668, 7.804, 18.43], [7.526, 2.331, 20.66], [11.016, 4.791, 22.769], [4.014, 6.158, 24.245], [2.268, 6.201, 22.287], [11.012, 8.602, 24.3], [4.013, 10.038, 22.774], [0.645, 9.038, 18.79], [7.513, 6.161, 24.244], [7.514, 8.602, 24.301], [9.265, 0.959, 22.292], [2.203, 1.083, 20.264], [2.265, 3.672, 22.483], [10.978, 7.594, 20.322], [4.015, 3.352, 24.3], [4.014, 4.79, 22.77], [9.263, 7.457, 23.871], [5.765, 2.207, 23.874], [4.016, 0.91, 24.244], [9.238, 1.098, 20.157], [2.26, 0.952, 22.294], [7.659, 7.567, 19.97], [5.663, -0.17, 18.629], [7.514, 10.044, 22.776], [10.86, 3.753, 18.614], [10.988, 10.281, 20.623], [7.577, 9.266, 16.625], [9.264, 2.206, 23.878], [5.937, 2.524, 18.668], [0.587, 2.291, 20.086], [7.518, 0.912, 24.252], [8.979, 2.44, 18.567], [0.823, 2.493, 17.282], [2.239, 6.316, 20.132], [9.596, 0.972, 16.535], [4.121, 3.556, 16.895], [2.128, 9.361, 14.441], [5.909, 8.195, 15.101], [2.208, 3.265, 15.544], [10.098, 7.28, 15.259], [6.076, 4.485, 15.738], [0.895, 9.555, 16.743], [6.909, 5.914, 11.003], [2.251, 4.732, 18.762], [4.588, 2.582, 14.217], [9.533, 9.043, 13.746], [9.705, 7.511, 18.101], [7.92, 5.953, 16.29], [9.122, 5.015, 18.682], [4.815, 1.112, 16.785], [5.906, 5.069, 18.629], [6.075, 1.706, 14.063], [9.349, 2.82, 12.976], [9.588, 6.374, 16.635]]}, "run_times": ["melt and quench of 2 cells with the learned potential PET-MAD, 64 runs (164 atoms): 2,013 to 4,847 s each on 4 vCPUs (AMD EPYC, Intel Xeon).", "r²SCAN relaxation, 128 runs (164 atoms): 104 to 1,006 s each on 16 vCPUs (AMD EPYC, Intel Xeon).", "HSE06 single point, 4 runs (164 atoms): 482 to 941 s each on 16 vCPUs (AMD EPYC, Intel Xeon)."]}